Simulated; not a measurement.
{"material": "amorphous B₁O₀.₃₃N₀.₇₈ on Si", "family": "amorphous insulators on silicon, germanium and other cubic channels", "design": {"channel": "Si", "host": "B", "guest": null, "share": 0.2, "nitrogen": 0.7}, "what": "one periodic stack of amorphous B₁O₀.₃₃N₀.₇₈ and Si(001), with two interfaces", "formula": "B81N71O31Si88", "method": "A stack is periodic, with two abrupt interfaces on Si(001), and has no native oxide, interlayer, hydrogen or fixed charge. The insulator has just enough extra anions to take the electrons of the faces' cut bonds. The insulator was melted and quenched between the faces by the learned potential PET-MAD, with every mass set to 25 u, under restraints that keep the channel whole, its back bonds free of anions, the anions apart and the film unpolarised. Then r²SCAN relaxed it for up to about eight steps at one k-point, with the channel's inner planes held, and lined up the two sides by the potentials at their atoms. The insulator's edges are medians over 6 cells of the glass alone, which PET-MAD quenched and r²SCAN relaxed. They are from PBE0 with 1/ε∞ of exact exchange, in one snapshot of PET-MAD's zero-point and 300 K vibrations. The channel's edges are HSE06's at r²SCAN's lattice, with the valence edge raised as spin–orbit coupling raises r²SCAN's. The code is our DFT code, but for the channel's lattice and spin–orbit shift and the glass's ε∞, which are VASP's.", "check_against_measurements": {"summary": "This method failed its check, against internal photoemission from one group on 12 channels and photoemission from seven groups on silicon. Between channels, a change in the insulator's conduction edge over the channel's valence edge was 0.68 eV off (root mean square), where 0.5 was allowed and predicting no change gives 0.70. A change of insulator was 0.69 eV off for electrons, against 0.64, and 0.87 for holes, against 0.92. Without silica, both were about twice as far off as predicting no change. Against internal photoemission, the conduction edges of insulators other than silica lay 0.5 eV too low on silicon, on average, and 0.5 eV too high on germanium. Barriers for holes were 0.7 eV too high on average, and Al₂O₃'s and HfO₂'s on silicon 0.9 to 2.3 eV too high. Nine of the alloy channels weren't compared, SiGe among them. The channel's gap, which the barrier for electrons subtracts, is unchecked, as are the density, the permittivity and the bonds.", "properties": {}}, "caveats": ["The potential feels no long-range field, and it sets where the ions near the interface end up, and so the interface's dipole. Melting eight pairs again in r²SCAN moved their mean barriers by up to 0.7 eV, and the standard errors leave that out.", "A stack has a gap if r²SCAN gives it over 0.3 eV at its one k-point. The others are averaged in, and the mean is unsound if they are the majority.", "By our own rule, a cell is partly crystallised if its cations' strongest Bragg peak is over half a perfect crystal's. Glassy ones have 0.15 to 0.4 of it, and some lie between.", "The hybrid's gaps of these glasses can miss those of real films by about 2 eV either way. Silica's is 9.9 eV against a measured 8.9 (Afanas'ev and Stesmans, 2000)."], "this_stack": {"electron_barrier_ev": null, "hole_barrier_ev": null, "r2scan_gap_at_one_k_point_ev": 0.062}, "mean_of_all_stacks": {"electron_barrier_ev": null, "hole_barrier_ev": null, "percent_with_a_gap": 0.0}, "partly_crystallised": false, "strongest_bragg_peak_of_the_cations": 0.127, "mean_atom_of_the_channel_faces": {"bonds_to_insulator_anions": 1.688, "bonds_to_insulator_cations": 0.188, "bonds_along_the_face": 0.25, "share_with_under_four_bonds": 0.062}, "largest_force_left_ev_angstrom": 0.067, "quench_ps": 13.8, "structure_from_learned_potential": {"lattice_angstrom": [[10.88, 0.0, 0.0], [0.0, 10.88, 0.0], [0.0, 0.0, 32.657]], "sites_fractional": [["Si", 0.0253, 0.0133, 0.4098], ["Si", 0.2176, 0.2429, 0.4176], ["Si", 0.9683, 0.5137, 0.4101], ["Si", 0.3044, 0.7985, 0.422], ["Si", 0.4669, 0.969, 0.4223], ["Si", 0.7747, 0.2787, 0.4111], ["Si", 0.5049, 0.5435, 0.4204], ["Si", 0.7287, 0.7196, 0.4091], ["Si", 0.1217, 0.3926, 0.3763], ["Si", 0.3733, 0.1269, 0.3805], ["Si", 0.1387, 0.8665, 0.3764], ["Si", 0.3778, 0.6454, 0.3744], ["Si", 0.6102, 0.3801, 0.3775], ["Si", 0.875, 0.1233, 0.3735], ["Si", 0.6152, 0.8773, 0.377], ["Si", 0.8607, 0.6257, 0.3633], ["Si", 0.0027, 0.2556, 0.3338], ["Si", 0.2533, 0.0017, 0.3346], ["Si", 0.0046, 0.7525, 0.3324], ["Si", 0.254, 0.5075, 0.3347], ["Si", 0.4965, 0.2472, 0.3355], ["Si", 0.7457, 0.9982, 0.3344], ["Si", 0.5036, 0.7558, 0.3314], ["Si", 0.7367, 0.4888, 0.3304], ["Si", 0.125, 0.125, 0.2915], ["Si", 0.375, 0.375, 0.2915], ["Si", 0.125, 0.625, 0.2915], ["Si", 0.375, 0.875, 0.2915], ["Si", 0.625, 0.125, 0.2915], ["Si", 0.875, 0.375, 0.2915], ["Si", 0.625, 0.625, 0.2915], ["Si", 0.875, 0.875, 0.2915], ["Si", 0.0, 0.0, 0.2499], ["Si", 0.25, 0.25, 0.2499], ["Si", 0.0, 0.5, 0.2499], ["Si", 0.25, 0.75, 0.2499], ["Si", 0.5, 0.0, 0.2499], ["Si", 0.75, 0.25, 0.2499], ["Si", 0.5, 0.5, 0.2499], ["Si", 0.75, 0.75, 0.2499], ["Si", 0.125, 0.375, 0.2082], ["Si", 0.375, 0.125, 0.2082], ["Si", 0.125, 0.875, 0.2082], ["Si", 0.375, 0.625, 0.2082], ["Si", 0.625, 0.375, 0.2082], ["Si", 0.875, 0.125, 0.2082], ["Si", 0.625, 0.875, 0.2082], ["Si", 0.875, 0.625, 0.2082], ["Si", 0.0, 0.25, 0.1666], ["Si", 0.25, 0.0, 0.1666], ["Si", 0.0, 0.75, 0.1666], ["Si", 0.25, 0.5, 0.1666], ["Si", 0.5, 0.25, 0.1666], ["Si", 0.75, 0.0, 0.1666], ["Si", 0.5, 0.75, 0.1666], ["Si", 0.75, 0.5, 0.1666], ["Si", 0.125, 0.125, 0.1249], ["Si", 0.375, 0.375, 0.1249], ["Si", 0.125, 0.625, 0.1249], ["Si", 0.375, 0.875, 0.1249], ["Si", 0.625, 0.125, 0.1249], ["Si", 0.875, 0.375, 0.1249], ["Si", 0.625, 0.625, 0.1249], ["Si", 0.875, 0.875, 0.1249], ["Si", 0.0033, 0.9966, 0.0821], ["Si", 0.2552, 0.2496, 0.0823], ["Si", 0.0032, 0.498, 0.0876], ["Si", 0.251, 0.7576, 0.0814], ["Si", 0.4961, 0.0035, 0.0816], ["Si", 0.7529, 0.2457, 0.0861], ["Si", 0.5047, 0.4947, 0.082], ["Si", 0.7545, 0.7465, 0.0813], ["Si", 0.1188, 0.3753, 0.0457], ["Si", 0.3745, 0.131, 0.0353], ["Si", 0.1347, 0.8926, 0.0354], ["Si", 0.3807, 0.6267, 0.0431], ["Si", 0.6359, 0.3627, 0.0417], ["Si", 0.8723, 0.1242, 0.0443], ["Si", 0.6235, 0.8766, 0.0418], ["Si", 0.8973, 0.6198, 0.0431], ["Si", 0.9841, 0.2638, 0.0044], ["Si", 0.2065, 0.0691, 0.9887], ["Si", 0.039, 0.7305, 0.9996], ["Si", 0.2298, 0.5166, 0.0071], ["Si", 0.5709, 0.1822, 0.0078], ["Si", 0.7357, 0.0159, 0.001], ["Si", 0.4831, 0.7698, 0.999], ["Si", 0.7881, 0.472, 0.0047], ["B", 0.7773, 0.6523, 0.6929], ["B", 0.0775, 0.0781, 0.6845], ["N", 0.7607, 0.489, 0.4907], ["O", 0.5794, 0.6022, 0.5091], ["N", 0.2736, 0.1405, 0.8677], ["N", 0.2753, 0.5332, 0.6705], ["N", 0.5085, 0.4343, 0.7953], ["O", 0.9961, 0.4299, 0.5823], ["B", 0.4769, 0.7638, 0.7554], ["B", 0.8578, 0.8479, 0.9448], ["B", 0.3119, 0.7491, 0.5114], ["N", 0.9043, 0.7437, 0.5063], ["N", 0.667, 0.3754, 0.7459], ["N", 0.3783, 0.0044, 0.6711], ["N", 0.5212, 0.3381, 0.5935], ["B", 0.6496, 0.6288, 0.9496], ["N", 0.6586, 0.5264, 0.6111], ["N", 0.7919, 0.9701, 0.5878], ["N", 0.1149, 0.3143, 0.8104], ["B", 0.6843, 0.2198, 0.8895], ["B", 0.5769, 0.7874, 0.8698], ["N", 0.3795, 0.7865, 0.7847], ["B", 0.6719, 0.44, 0.9012], ["B", 0.2282, 0.2914, 0.7918], ["O", 0.2225, 0.0454, 0.4909], ["N", 0.9229, 0.318, 0.6375], ["N", 0.8893, 0.1764, 0.9339], ["N", 0.001, 0.6207, 0.4494], ["B", 0.1132, 0.9913, 0.5895], ["N", 0.5357, 0.0134, 0.4668], ["N", 0.7238, 0.5461, 0.7912], ["B", 0.7731, 0.0179, 0.545], ["O", 0.9385, 0.7828, 0.968], ["N", 0.7511, 0.7459, 0.6057], ["N", 0.1865, 0.5019, 0.473], ["B", 0.9089, 0.6313, 0.5307], ["N", 0.3546, 0.9836, 0.7467], ["N", 0.1763, 0.1069, 0.6596], ["N", 0.4996, 0.9579, 0.9249], ["B", 0.5325, 0.1902, 0.8388], ["B", 0.662, 0.526, 0.6555], ["N", 0.8677, 0.6386, 0.6597], ["B", 0.1936, 0.3781, 0.4928], ["B", 0.6293, 0.4116, 0.5894], ["N", 0.8736, 0.398, 0.4285], ["B", 0.2667, 0.0061, 0.6466], ["N", 0.6826, 0.5718, 0.9119], ["B", 0.3297, 0.9121, 0.782], ["O", 0.8348, 0.7785, 0.4391], ["B", 0.744, 0.8471, 0.5791], ["B", 0.0168, 0.3732, 0.8183], ["B", 0.5109, 0.3989, 0.838], ["B", 0.9585, 0.0313, 0.489], ["N", 0.0776, 0.0736, 0.9054], ["B", 0.2136, 0.3124, 0.5704], ["B", 0.0179, 0.1406, 0.9378], ["O", 0.4225, 0.4827, 0.7291], ["B", 0.3447, 0.5021, 0.6998], ["B", 0.2071, 0.5734, 0.6373], ["N", 0.8047, 0.9666, 0.9566], ["N", 0.8601, 0.9791, 0.5132], ["O", 0.3699, 0.6275, 0.8388], ["N", 0.2784, 0.1677, 0.7888], ["N", 0.1525, 0.6376, 0.9787], ["N", 0.2789, 0.0479, 0.9419], ["O", 0.0584, 0.9573, 0.6951], ["B", 0.8407, 0.7526, 0.6373], ["O", 0.0601, 0.9182, 0.8519], ["B", 0.6036, 0.995, 0.9019], ["N", 0.7183, 0.4054, 0.6711], ["N", 0.6414, 0.6152, 0.4367], ["B", 0.9997, 0.6538, 0.6687], ["O", 0.8356, 0.7983, 0.9066], ["B", 0.8847, 0.1416, 0.7085], ["O", 0.6619, 0.0704, 0.5319], ["N", 0.0848, 0.1704, 0.9756], ["N", 0.3632, 0.644, 0.5331], ["O", 0.9899, 0.9622, 0.4555], ["B", 0.6282, 0.5879, 0.8713], ["B", 0.4026, 0.9285, 0.7078], ["O", 0.1219, 0.1254, 0.4173], ["N", 0.2285, 0.9494, 0.6077], ["B", 0.569, 0.7151, 0.7079], ["O", 0.8385, 0.029, 0.7199], ["B", 0.214, 0.0852, 0.9038], ["N", 0.3759, 0.1979, 0.7191], ["N", 0.5079, 0.0792, 0.8193], ["O", 0.7361, 0.2757, 0.4615], ["B", 0.711, 0.6468, 0.7626], ["N", 0.8132, 0.6775, 0.7339], ["B", 0.7279, 0.0843, 0.7296], ["B", 0.9179, 0.7157, 0.463], ["N", 0.2596, 0.96, 0.8173], ["B", 0.8227, 0.365, 0.6501], ["B", 0.2911, 0.8585, 0.5805], ["O", 0.1081, 0.9928, 0.5479], ["N", 0.2844, 0.4703, 0.9612], ["N", 0.2065, 0.2646, 0.4708], ["N", 0.1462, 0.2868, 0.6084], ["B", 0.5686, 0.0643, 0.7849], ["B", 0.6, 0.0427, 0.4981], ["B", 0.9444, 0.704, 0.7398], ["B", 0.7946, 0.3906, 0.4636], ["N", 0.6467, 0.6376, 0.681], ["N", 0.5907, 0.4618, 0.8656], ["O", 0.6261, 0.6907, 0.8479], ["N", 0.2779, 0.7234, 0.4684], ["B", 0.7138, 0.3397, 0.7108], ["O", 0.6521, 0.2303, 0.8491], ["N", 0.0191, 0.7394, 0.7024], ["B", 0.7884, 0.8926, 0.8824], ["O", 0.2858, 0.3535, 0.8965], ["B", 0.407, 0.4248, 0.7676], ["B", 0.0223, 0.3392, 0.6107], ["N", 0.3399, 0.2813, 0.5699], ["N", 0.63, 0.0536, 0.7507], ["B", 0.3172, 0.7155, 0.8153], ["N", 0.4447, 0.2862, 0.8506], ["B", 0.4814, 0.815, 0.9321], ["O", 0.0854, 0.6127, 0.6413], ["B", 0.8295, 0.8489, 0.5158], ["B", 0.8261, 0.495, 0.8076], ["B", 0.2716, 0.0921, 0.8251], ["O", 0.005, 0.0283, 0.6077], ["B", 0.2889, 0.5825, 0.4653], ["N", 0.0156, 0.555, 0.5222], ["N", 0.1566, 0.3747, 0.5356], ["B", 0.4531, 0.5533, 0.5087], ["N", 0.5699, 0.7314, 0.9568], ["B", 0.2371, 0.5951, 0.9475], ["N", 0.5926, 0.6977, 0.7519], ["O", 0.0001, 0.1695, 0.7], ["B", 0.3729, 0.6639, 0.8801], ["N", 0.9975, 0.6903, 0.7782], ["B", 0.7569, 0.4787, 0.5353], ["B", 0.0709, 0.564, 0.4823], ["B", 0.3863, 0.9657, 0.946], ["N", 0.8778, 0.3633, 0.977], ["O", 0.2916, 0.3919, 0.7769], ["B", 0.63, 0.4493, 0.7765], ["B", 0.3342, 0.2616, 0.8718], ["B", 0.0578, 0.4542, 0.5476], ["O", 0.3414, 0.7576, 0.5979], ["B", 0.6609, 0.5728, 0.4792], ["N", 0.1859, 0.7501, 0.8247], ["O", 0.6941, 0.5698, 0.9839], ["B", 0.3364, 0.1205, 0.7505], ["N", 0.2908, 0.5958, 0.9071], ["B", 0.0008, 0.9997, 0.878], ["B", 0.4404, 0.3579, 0.5572], ["N", 0.9102, 0.8635, 0.6457], ["N", 0.8086, 0.5829, 0.5565], ["B", 0.9962, 0.8574, 0.6818], ["O", 0.7725, 0.2116, 0.7097], ["N", 0.3528, 0.2214, 0.6424], ["N", 0.654, 0.8947, 0.8766], ["N", 0.7305, 0.3279, 0.9132], ["B", 0.3795, 0.1445, 0.681], ["B", 0.8317, 0.2942, 0.9413], ["N", 0.9122, 0.4345, 0.8253], ["N", 0.458, 0.7603, 0.8903], ["N", 0.4129, 0.5354, 0.4622], ["B", 0.1469, 0.1492, 0.4853], ["N", 0.2802, 0.8617, 0.5352], ["N", 0.3803, 0.8469, 0.9677], ["B", 0.9014, 0.9599, 0.6141], ["B", 0.2969, 0.459, 0.9177], ["B", 0.8105, 0.0674, 0.9196], ["B", 0.2195, 0.2148, 0.638], ["B", 0.3253, 0.6477, 0.5762], ["B", 0.7377, 0.6179, 0.5911], ["O", 0.698, 0.386, 0.5547], ["O", 0.7189, 0.8295, 0.5375], ["N", 0.8691, 0.9999, 0.8819], ["O", 0.0219, 0.1412, 0.4947], ["O", 0.2556, 0.5634, 0.5971], ["B", 0.4118, 0.2728, 0.6081], ["N", 0.6776, 0.1048, 0.9102], ["B", 0.1672, 0.883, 0.8336], ["N", 0.4679, 0.8089, 0.7127], ["B", 0.0895, 0.7108, 0.8013], ["B", 0.2058, 0.9654, 0.5227], ["O", 0.4488, 0.4319, 0.5257]]}, "structure_after_r2scan": {"lattice_angstrom": [[10.88, 0.0, 0.0], [0.0, 10.88, 0.0], [0.0, 0.0, 32.657]], "sites_fractional": [["Si", 0.0231, 0.0088, 0.4105], ["Si", 0.2156, 0.2368, 0.4187], ["Si", 0.9672, 0.5109, 0.4114], ["Si", 0.3043, 0.7947, 0.423], ["Si", 0.4677, 0.9657, 0.4239], ["Si", 0.7754, 0.2745, 0.4115], ["Si", 0.5028, 0.5377, 0.4208], ["Si", 0.7281, 0.7146, 0.4104], ["Si", 0.121, 0.3903, 0.3776], ["Si", 0.3738, 0.1234, 0.3812], ["Si", 0.1381, 0.8622, 0.3763], ["Si", 0.3759, 0.642, 0.374], ["Si", 0.6111, 0.3759, 0.377], ["Si", 0.8733, 0.1199, 0.3732], ["Si", 0.6152, 0.8743, 0.3783], ["Si", 0.8611, 0.6234, 0.3639], ["Si", 0.0018, 0.2546, 0.3344], ["Si", 0.2526, 0.0003, 0.335], ["Si", 0.0033, 0.7511, 0.3326], ["Si", 0.252, 0.5049, 0.3349], ["Si", 0.4949, 0.2451, 0.3355], ["Si", 0.7437, 0.9954, 0.3345], ["Si", 0.5033, 0.7542, 0.3321], ["Si", 0.7362, 0.4882, 0.3308], ["Si", 0.125, 0.125, 0.2915], ["Si", 0.375, 0.375, 0.2915], ["Si", 0.125, 0.625, 0.2915], ["Si", 0.375, 0.875, 0.2915], ["Si", 0.625, 0.125, 0.2915], ["Si", 0.875, 0.375, 0.2915], ["Si", 0.625, 0.625, 0.2915], ["Si", 0.875, 0.875, 0.2915], ["Si", 0.0, 0.0, 0.2499], ["Si", 0.25, 0.25, 0.2499], ["Si", 0.0, 0.5, 0.2499], ["Si", 0.25, 0.75, 0.2499], ["Si", 0.5, 0.0, 0.2499], ["Si", 0.75, 0.25, 0.2499], ["Si", 0.5, 0.5, 0.2499], ["Si", 0.75, 0.75, 0.2499], ["Si", 0.125, 0.375, 0.2082], ["Si", 0.375, 0.125, 0.2082], ["Si", 0.125, 0.875, 0.2082], ["Si", 0.375, 0.625, 0.2082], ["Si", 0.625, 0.375, 0.2082], ["Si", 0.875, 0.125, 0.2082], ["Si", 0.625, 0.875, 0.2082], ["Si", 0.875, 0.625, 0.2082], ["Si", 0.0, 0.25, 0.1666], ["Si", 0.25, 0.0, 0.1666], ["Si", 0.0, 0.75, 0.1666], ["Si", 0.25, 0.5, 0.1666], ["Si", 0.5, 0.25, 0.1666], ["Si", 0.75, 0.0, 0.1666], ["Si", 0.5, 0.75, 0.1666], ["Si", 0.75, 0.5, 0.1666], ["Si", 0.125, 0.125, 0.1249], ["Si", 0.375, 0.375, 0.1249], ["Si", 0.125, 0.625, 0.1249], ["Si", 0.375, 0.875, 0.1249], ["Si", 0.625, 0.125, 0.1249], ["Si", 0.875, 0.375, 0.1249], ["Si", 0.625, 0.625, 0.1249], ["Si", 0.875, 0.875, 0.1249], ["Si", 0.003, 0.9959, 0.0821], ["Si", 0.2548, 0.2489, 0.0826], ["Si", 0.0036, 0.4977, 0.0877], ["Si", 0.2503, 0.7571, 0.0811], ["Si", 0.4964, 0.0015, 0.0818], ["Si", 0.7519, 0.2453, 0.0856], ["Si", 0.504, 0.4948, 0.0824], ["Si", 0.7544, 0.745, 0.0814], ["Si", 0.1162, 0.3712, 0.0459], ["Si", 0.3709, 0.1278, 0.0351], ["Si", 0.1305, 0.8885, 0.0346], ["Si", 0.3775, 0.6224, 0.0428], ["Si", 0.6318, 0.3624, 0.041], ["Si", 0.8698, 0.1203, 0.0439], ["Si", 0.621, 0.8718, 0.0414], ["Si", 0.8948, 0.6164, 0.0431], ["Si", 0.9811, 0.2593, 0.0043], ["Si", 0.2011, 0.0623, 0.9884], ["Si", 0.0355, 0.7242, 0.9992], ["Si", 0.2277, 0.5095, 0.0072], ["Si", 0.5707, 0.1764, 0.0094], ["Si", 0.7363, 0.0087, 0.001], ["Si", 0.4783, 0.7652, 0.999], ["Si", 0.7884, 0.4685, 0.0041], ["B", 0.7704, 0.6427, 0.693], ["B", 0.0698, 0.0636, 0.6842], ["N", 0.7555, 0.4813, 0.491], ["O", 0.5735, 0.5933, 0.509], ["N", 0.2682, 0.1327, 0.8666], ["N", 0.2703, 0.5209, 0.6691], ["N", 0.506, 0.431, 0.7937], ["O", 0.9866, 0.4166, 0.5825], ["B", 0.4709, 0.7555, 0.7553], ["B", 0.8552, 0.8382, 0.9441], ["B", 0.3092, 0.7404, 0.5118], ["N", 0.9009, 0.7363, 0.5076], ["N", 0.6701, 0.3725, 0.7462], ["N", 0.3767, 0.994, 0.6698], ["N", 0.5126, 0.3304, 0.5938], ["B", 0.6448, 0.6237, 0.9494], ["N", 0.6482, 0.5196, 0.6104], ["N", 0.7903, 0.9596, 0.5885], ["N", 0.1233, 0.3117, 0.8116], ["B", 0.6767, 0.2106, 0.8917], ["B", 0.5683, 0.7808, 0.8699], ["N", 0.3722, 0.7787, 0.7841], ["B", 0.665, 0.4313, 0.9008], ["B", 0.2317, 0.2866, 0.7905], ["O", 0.2204, 0.0378, 0.4912], ["N", 0.9083, 0.2986, 0.6355], ["N", 0.8836, 0.169, 0.9344], ["N", 0.9994, 0.6156, 0.4507], ["B", 0.1094, 0.9826, 0.5898], ["N", 0.5361, 0.0089, 0.468], ["N", 0.7237, 0.5426, 0.7914], ["B", 0.7728, 0.0109, 0.5465], ["O", 0.9395, 0.7717, 0.9655], ["N", 0.7434, 0.737, 0.6063], ["N", 0.182, 0.494, 0.474], ["B", 0.9027, 0.6226, 0.5316], ["N", 0.3472, 0.9745, 0.7454], ["N", 0.1719, 0.0939, 0.6606], ["N", 0.4924, 0.9513, 0.9253], ["B", 0.5271, 0.185, 0.8378], ["B", 0.6549, 0.5185, 0.6546], ["N", 0.8606, 0.6249, 0.6597], ["B", 0.1888, 0.3701, 0.494], ["B", 0.6201, 0.4049, 0.5891], ["N", 0.8704, 0.3953, 0.4284], ["B", 0.2618, 0.9947, 0.6463], ["N", 0.6683, 0.5628, 0.9119], ["B", 0.3219, 0.9031, 0.7811], ["O", 0.8325, 0.7734, 0.4405], ["B", 0.7389, 0.8386, 0.5798], ["B", 0.0211, 0.3689, 0.8169], ["B", 0.5059, 0.3934, 0.8363], ["B", 0.9559, 0.0242, 0.4901], ["N", 0.0713, 0.0679, 0.9048], ["B", 0.2049, 0.3012, 0.571], ["B", 0.0129, 0.1343, 0.9377], ["O", 0.4267, 0.4748, 0.7258], ["B", 0.344, 0.4933, 0.6976], ["B", 0.1997, 0.5616, 0.6365], ["N", 0.8039, 0.9564, 0.9572], ["N", 0.8583, 0.9721, 0.514], ["O", 0.3612, 0.6209, 0.8387], ["N", 0.2783, 0.1605, 0.7877], ["N", 0.1498, 0.6299, 0.9799], ["N", 0.2715, 0.0405, 0.9412], ["O", 0.0507, 0.9441, 0.6954], ["B", 0.8354, 0.7394, 0.6372], ["O", 0.052, 0.9126, 0.8509], ["B", 0.5973, 0.9869, 0.9027], ["N", 0.7092, 0.3965, 0.6698], ["N", 0.639, 0.6088, 0.4367], ["B", 0.9929, 0.6391, 0.6687], ["O", 0.8277, 0.7904, 0.9061], ["B", 0.8737, 0.129, 0.7047], ["O", 0.6612, 0.0645, 0.5337], ["N", 0.0802, 0.1649, 0.9755], ["N", 0.3588, 0.6346, 0.5329], ["O", 0.9876, 0.9572, 0.4557], ["B", 0.6204, 0.5793, 0.8706], ["B", 0.3981, 0.9174, 0.707], ["O", 0.1196, 0.1211, 0.4151], ["N", 0.2242, 0.9386, 0.6079], ["B", 0.5644, 0.7061, 0.7077], ["O", 0.8195, 0.0174, 0.7133], ["B", 0.2073, 0.0788, 0.903], ["N", 0.3865, 0.18, 0.7183], ["N", 0.5065, 0.0772, 0.8156], ["O", 0.7356, 0.2685, 0.4613], ["B", 0.7075, 0.6432, 0.7626], ["N", 0.807, 0.6731, 0.7335], ["B", 0.7145, 0.0817, 0.7241], ["B", 0.9162, 0.7105, 0.4647], ["N", 0.2512, 0.9534, 0.8158], ["B", 0.81, 0.3517, 0.6478], ["B", 0.2856, 0.8474, 0.5807], ["O", 0.1064, 0.9861, 0.5482], ["N", 0.2791, 0.4608, 0.9614], ["N", 0.2029, 0.2571, 0.4714], ["N", 0.1369, 0.2738, 0.609], ["B", 0.5623, 0.0621, 0.7802], ["B", 0.5997, 0.0386, 0.4998], ["B", 0.9384, 0.6936, 0.7398], ["B", 0.7918, 0.3853, 0.4642], ["N", 0.6406, 0.627, 0.6813], ["N", 0.59, 0.4512, 0.8635], ["O", 0.6166, 0.6835, 0.8481], ["N", 0.2768, 0.7146, 0.4681], ["B", 0.7086, 0.3351, 0.71], ["O", 0.6445, 0.2166, 0.8514], ["N", 0.0144, 0.7249, 0.7023], ["B", 0.7805, 0.8855, 0.8823], ["O", 0.2822, 0.3451, 0.8963], ["B", 0.4085, 0.4199, 0.7646], ["B", 0.011, 0.3236, 0.6105], ["N", 0.3313, 0.2707, 0.5701], ["N", 0.6116, 0.0509, 0.7438], ["B", 0.3095, 0.7081, 0.8148], ["N", 0.4377, 0.2806, 0.8482], ["B", 0.4745, 0.8087, 0.932], ["O", 0.0782, 0.5992, 0.6409], ["B", 0.8252, 0.8418, 0.5164], ["B", 0.83, 0.4918, 0.8056], ["B", 0.2648, 0.084, 0.8244], ["O", 0.0017, 0.0176, 0.6082], ["B", 0.2841, 0.5728, 0.4655], ["N", 0.0093, 0.5455, 0.523], ["N", 0.1488, 0.3641, 0.5362], ["B", 0.4483, 0.5439, 0.5095], ["N", 0.5651, 0.7262, 0.957], ["B", 0.2326, 0.5872, 0.9475], ["N", 0.5885, 0.6925, 0.7519], ["O", 0.9903, 0.1558, 0.6984], ["B", 0.3646, 0.6567, 0.8801], ["N", 0.9871, 0.6764, 0.7791], ["B", 0.7505, 0.4703, 0.5359], ["B", 0.0673, 0.5568, 0.4839], ["B", 0.379, 0.9595, 0.9459], ["N", 0.8756, 0.3582, 0.9769], ["O", 0.293, 0.381, 0.7713], ["B", 0.6301, 0.446, 0.7767], ["B", 0.3285, 0.2551, 0.8704], ["B", 0.0498, 0.4435, 0.5484], ["O", 0.3378, 0.7471, 0.5979], ["B", 0.6577, 0.5657, 0.48], ["N", 0.1782, 0.7437, 0.8238], ["O", 0.6974, 0.5687, 0.9834], ["B", 0.3312, 0.1094, 0.7501], ["N", 0.285, 0.5879, 0.9074], ["B", 0.9935, 0.9933, 0.8777], ["B", 0.4321, 0.3477, 0.5572], ["N", 0.9108, 0.847, 0.6445], ["N", 0.8022, 0.574, 0.5568], ["B", 0.9933, 0.8423, 0.6813], ["O", 0.7641, 0.2044, 0.7084], ["N", 0.3444, 0.2132, 0.643], ["N", 0.6463, 0.8879, 0.8766], ["N", 0.7228, 0.32, 0.9144], ["B", 0.3777, 0.1312, 0.6787], ["B", 0.8263, 0.2869, 0.9418], ["N", 0.9125, 0.4233, 0.8228], ["N", 0.449, 0.7544, 0.8906], ["N", 0.4084, 0.5276, 0.4616], ["B", 0.1451, 0.1418, 0.4872], ["N", 0.2747, 0.8515, 0.5353], ["N", 0.3731, 0.8419, 0.9689], ["B", 0.8997, 0.9463, 0.6143], ["B", 0.2911, 0.4503, 0.9177], ["B", 0.8063, 0.0597, 0.9202], ["B", 0.2107, 0.2028, 0.6384], ["B", 0.3202, 0.6377, 0.576], ["B", 0.7292, 0.6104, 0.591], ["O", 0.6878, 0.3783, 0.5542], ["O", 0.7152, 0.8221, 0.5379], ["N", 0.8617, 0.9929, 0.8821], ["O", 0.02, 0.1344, 0.4949], ["O", 0.2479, 0.5549, 0.5961], ["B", 0.4034, 0.2663, 0.6083], ["N", 0.6712, 0.0958, 0.9126], ["B", 0.1585, 0.8765, 0.8325], ["N", 0.461, 0.7992, 0.7121], ["B", 0.0809, 0.7017, 0.8013], ["B", 0.2031, 0.9568, 0.523], ["O", 0.441, 0.422, 0.5254]]}, "definitions": "The barrier for holes is the channel's valence edge less the insulator's, and that for electrons is the insulator's conduction edge less the channel's. By our own rule, the glass's valence edge passes over one filled level for every 20 anions, which in oxides usually puts it 0.2 to 0.7 eV under the highest, and with nitrogen can put it further. Its conduction edge passes over up to as many empty levels that are spread over fewer than ten atoms.", "notes_on_the_results": {"why_null": "Most of this design's stacks have no gap, so charge can cross their interfaces and pin the line-up. The mean barriers are left null, as are those of each stack with no gap."}, "run_times": ["r²SCAN and HSE06 on the channel's crystal in our DFT code (8 atoms): 26 s on 16 vCPUs (Intel Xeon).", "melt, quench and vibrations of the glass with PET-MAD, 6 runs (150 atoms): 3,141 to 7,347 s each on 4 vCPUs (AMD EPYC).", "r²SCAN relaxation of the glass in our DFT code, 6 runs (150 atoms): 185 to 853 s each on 16 vCPUs (AMD EPYC, Intel Xeon).", "levels of the glass in our DFT code, once with HSE06 and twice with dielectric-dependent PBE0, 6 runs (150 atoms): 237 to 1,122 s each on 16 vCPUs (AMD EPYC, Intel Xeon).", "melt and quench of the insulator on the channel with PET-MAD, 10 runs (271 atoms): 651 to 1,936 s each on 16 vCPUs (AMD EPYC, Intel Xeon).", "r²SCAN relaxation of the stack in our DFT code, 10 runs (271 atoms): 201 to 418 s each on 16 vCPUs (Intel Xeon)."]}